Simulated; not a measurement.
{"material": "amorphous SiO₂/largely crystalline HfO₂ with an oxide layer of 50% V and 50% Y, at 3.6×10¹⁴ cations/cm²", "family": "thinner and thicker dipole layers between amorphous silica and largely crystalline hafnia", "design": {"dopant": "V", "codopant": "Y", "share": 50, "cations": 4}, "added_cations_1e14_per_cm2": {"V": 1.81, "Y": 1.81}, "method": "Learned potentials made this structure. NEP89 quenched the two films, and PET-MAD relaxed them, and then, with every mass set to 25 u, melted the middle of the stack at 5000 K, held it at 3200 K for 4.5 ps, cooled it to 1400 K in 9 ps and then to 100 K, and relaxed it. r²SCAN at 500 eV (PAW, Γ point, dipole correction) then relaxed it for up to 12 steps, towards 0.12 eV/Å. Atoms tagged 0 stayed where the potentials put them, and those tagged 2 moved as one body. The undoped stacks' and crystalline oxides' values were calculated beforehand in the DFT code, with the same PAW files. A threshold shift is the vacuum step of a blank, which is the same stack with a layer of HfO₂, less this stack's. The blank's layer has as many cations as this one. What HSE06 adds to the blank is taken from a blank with eight. No cell was tested for whether bonds still join the silica to the hafnia.", "check_against_measurements": "At this dose the method failed its check. With La, Al and Y, mean shifts from the blank were 0.165 V off, where predicting no shift gives 0.166, though the three came out in the measured order. From the stack with no layer, which wasn't the check's zero, they were 0.05 V off. The measured values were interpolated or scaled from other doses, and the other elements and quantities are unchecked at this one. No measured shift was compared for V. Measured with Y alone, in other stacks: −0.14 V for 0.1 nm of its oxide, and −0.22 V for 0.7 nm (Zheng et al., IEEE Transactions on Electron Devices, 2022).", "limits": "There is no silicon channel, gate metal or fixed charge, and the layer was put at the interface by hand. The potentials have no explicit long-range electrostatics. PET-MAD's energies favour large dipoles more than r²SCAN's do, so it probably exaggerates differences between layers. The slab's free faces can set its gap. The melt's height is fixed by an assumed volume for each oxide, which the added thickness mostly repeats.", "note": "This is one small glass. Its step scatters from glass to glass by 0.6 to 1.2 V, depending on the layer, so only the mean of many is a prediction. A state's shares are as the DFT code divides it among the atoms, and another division would give other shares.", "zero_of_the_shifts": "The blank only adds HfO₂ to HfO₂, which should shift nothing, yet its vacuum step lies 0.21 ± 0.05 V from that of the stack with no layer, for an unknown cause. So the zero of these shifts is unsure by about that much, and those from the blank were mostly more negative than the measured ones. This layer's mean shift is negative from the blank and positive from the stack with no layer, so the calculation doesn't show which way it moves a threshold.", "threshold_shift_of_all_cells_V": {"mean": -0.202, "standard_error": 0.075, "cells": 128, "mean_from_the_stack_with_no_layer": 0.011}, "r2SCAN": {"vacuum_step_hafnia_less_silica_eV": -1.172, "slab_gap_eV": 1.823, "highest_filled_state_shares": {"O": 0.95, "Si": 0.0, "Hf": 0.04, "Y": 0.01, "V": 0.0}, "lowest_empty_state_shares": {"O": 0.23, "Si": 0.0, "Hf": 0.03, "Y": 0.0, "V": 0.74}, "threshold_shift_V": -0.783, "largest_force_left_eV_per_angstrom": 0.113, "dopants": {"V": {"effective_coordination_number": 4.88, "oxygen_bond_angstrom": 1.82, "share_of_its_oxygens_on_Si": 0.0, "share_of_its_oxygens_on_Hf": 1.0}, "Y": {"effective_coordination_number": 5.16, "oxygen_bond_angstrom": 2.237, "share_of_its_oxygens_on_Si": 0.27, "share_of_its_oxygens_on_Hf": 0.82}}, "Si_O_Si_bridges": 45, "oxygens_on_one_Si": 6, "O_O_bonds": 0}, "structure_from_the_learned_potentials": {"cell_angstrom": [10.5, 10.5, 28.0], "elements": "O O O O O Si O Si O O O O Si O Si O Si O Si O O O O Si O Si Si Si O Si O O O Si O Si Si O Si Si O O Si O O Si O Si O O O O O O O Si Si O O O O Si O O O O O O Si O O Si O O O O Hf O Hf Hf Hf Hf O O O O O O O Hf O O O O O O Hf O Hf Hf O O O O O O Hf O O O O Hf O Hf O O O Hf O Hf O O O O Hf O O O O O Hf Hf Hf O O Hf Hf O O Hf O Hf Hf Hf O Y O V O V O Y O O O O", "tags": "111010001010100110011111111010010001111111010010001100111010000001000010112111222221212221211121221211112122112121212222221122122212111112112112111111111111", "positions_angstrom": [[4.351, 1.783, 10.493], [2.777, 7.697, 9.869], [6.299, 0.227, 12.792], [7.817, 4.798, 8.019], [0.057, 4.066, 12.119], [1.522, 1.25, 6.268], [5.402, 3.393, 7.762], [4.64, 0.647, 6.399], [2.574, 9.891, 14.767], [2.52, 8.545, 5.448], [3.918, 4.594, 9.793], [1.077, 5.396, 6.749], [4.461, 0.445, 9.53], [9.558, 6.74, 7.98], [8.636, 4.002, 6.862], [9.584, 0.965, 9.456], [2.161, 6.999, 11.156], [3.071, 0.876, 6.154], [10.462, 2.067, 8.621], [4.474, 8.799, 12.715], [1.437, 8.106, 12.075], [7.769, 6.842, 9.879], [4.058, 1.714, 13.248], [10.262, 5.42, 11.264], [0.394, 1.359, 11.772], [10.321, 8.288, 12.274], [5.726, 9.466, 11.926], [1.106, 8.886, 6.165], [5.51, 6.334, 10.795], [4.436, 5.568, 5.767], [0.708, 10.421, 5.705], [0.704, 2.962, 9.764], [4.964, 9.688, 5.765], [10.241, 6.297, 6.56], [1.336, 2.779, 5.662], [7.434, 1.402, 13.075], [4.394, 5.28, 11.172], [8.334, 1.258, 11.727], [3.944, 2.552, 11.889], [9.633, 0.589, 11.059], [3.262, 6.133, 11.972], [9.341, 4.914, 10.055], [2.011, 4.146, 6.295], [9.784, 9.48, 11.29], [1.316, 8.785, 7.792], [4.153, 4.334, 8.246], [2.419, 3.049, 11.769], [5.995, 3.208, 6.238], [0.04, 7.7, 5.782], [4.352, 5.691, 7.388], [1.136, 5.908, 10.574], [9.712, 6.787, 11.986], [7.597, 3.036, 6.132], [9.241, 5.176, 5.893], [2.998, 10.239, 9.34], [0.888, 2.854, 11.366], [6.974, 6.819, 11.311], [9.753, 3.099, 7.604], [6.922, 8.362, 11.838], [5.626, 4.54, 5.373], [3.855, 8.33, 7.687], [4.02, 8.399, 6.057], [4.667, 7.1, 5.321], [5.421, 1.825, 5.633], [1.115, 1.322, 7.813], [5.394, 9.938, 10.396], [2.792, 3.655, 7.648], [5.012, 0.698, 7.983], [2.661, 8.774, 8.709], [3.067, 4.83, 5.253], [4.786, 3.996, 12.119], [8.626, 5.834, 8.948], [9.334, 0.298, 19.004], [5.742, 5.588, 19.01], [2.232, 1.98, 22.746], [0.997, 2.466, 18.122], [3.928, 9.282, 18.613], [5.406, 1.98, 16.107], [7.482, 8.378, 22.319], [2.23, 5.791, 21.224], [0.481, 8.379, 22.322], [0.482, 3.127, 22.321], [7.482, 6.904, 20.931], [9.03, 3.312, 17.799], [0.481, 9.629, 20.737], [0.527, 7.946, 16.999], [0.482, 1.656, 20.931], [5.732, 7.232, 22.745], [0.482, 4.379, 20.738], [5.695, 6.844, 17.049], [9.229, 9.672, 22.692], [2.455, 1.897, 15.945], [2.252, 5.286, 19.065], [0.862, 5.237, 16.908], [9.23, 1.98, 22.745], [6.963, 5.218, 16.647], [3.982, 8.377, 22.322], [7.48, 1.655, 20.931], [7.42, 9.832, 15.472], [5.731, 5.791, 21.223], [9.131, 8.264, 18.915], [2.293, 0.25, 19.118], [3.979, 8.071, 16.846], [5.712, 8.248, 18.763], [2.231, 7.231, 22.747], [5.332, 9.758, 15.111], [5.73, 0.542, 21.221], [9.231, 7.23, 22.746], [5.62, 0.349, 19.064], [9.187, 5.516, 19.102], [3.979, 4.377, 20.74], [7.504, 9.291, 18.603], [7.481, 9.628, 20.735], [3.979, 0.827, 15.0], [3.979, 9.627, 20.738], [9.371, 9.781, 16.055], [2.229, 9.672, 22.695], [2.23, 0.542, 21.222], [0.482, 6.905, 20.932], [9.231, 0.543, 21.22], [5.731, 1.982, 22.746], [5.73, 4.423, 22.697], [2.243, 8.112, 18.782], [6.058, 3.006, 18.519], [7.481, 3.127, 22.322], [3.981, 1.655, 20.932], [2.153, 7.381, 15.12], [3.981, 6.904, 20.935], [7.479, 4.378, 20.738], [2.228, 4.422, 22.698], [3.989, 8.205, 14.582], [9.231, 5.792, 21.222], [7.552, 4.504, 18.432], [3.687, 2.468, 18.212], [3.953, 5.488, 17.038], [0.273, 4.387, 18.504], [4.071, 4.391, 18.658], [9.231, 4.421, 22.695], [0.967, 0.051, 17.024], [0.746, 9.043, 15.36], [5.732, 9.673, 22.694], [2.192, 6.726, 17.111], [0.362, 9.169, 18.667], [3.981, 3.127, 22.322], [7.274, 0.404, 17.157], [9.441, 1.263, 17.108], [5.339, 6.727, 14.952], [2.161, 1.353, 17.541], [7.198, 8.222, 16.729], [5.3, 1.624, 17.772], [6.92, 2.869, 13.418], [6.483, 4.813, 14.152], [8.19, 0.867, 14.415], [7.292, 5.833, 12.545], [10.073, 8.678, 13.8], [3.901, 0.272, 17.19]]}, "structure_after_r2SCAN": {"cell_angstrom": [10.5, 10.5, 28.0], "elements": "O O O O O Si O Si O O O O Si O Si O Si O Si O O O O Si O Si Si Si O Si O O O Si O Si Si O Si Si O O Si O O Si O Si O O O O O O O Si Si O O O O Si O O O O O O Si O O Si O O O O Hf O Hf Hf Hf Hf O O O O O O O Hf O O O O O O Hf O Hf Hf O O O O O O Hf O O O O Hf O Hf O O O Hf O Hf O O O O Hf O O O O O Hf Hf Hf O O Hf Hf O O Hf O Hf Hf Hf O Y O V O V O Y O O O O", "tags": "111010001010100110011111111010010001111111010010001100111010000001000010112111222221212221211121221211112122112121212222221122122212111112112112111111111111", "positions_angstrom": [[4.304, 1.831, 10.334], [2.73, 7.621, 9.812], [6.319, -0.111, 13.016], [7.817, 4.798, 8.019], [-0.016, 3.951, 12.099], [1.522, 1.25, 6.268], [5.402, 3.393, 7.762], [4.64, 0.647, 6.399], [2.5, 9.195, 14.427], [2.52, 8.545, 5.448], [3.886, 4.599, 9.799], [1.077, 5.396, 6.749], [4.491, 0.435, 9.512], [9.558, 6.74, 7.98], [8.636, 4.002, 6.862], [9.524, 0.977, 9.385], [2.192, 6.903, 11.116], [3.071, 0.876, 6.154], [10.462, 2.067, 8.621], [4.312, 8.78, 12.486], [1.426, 7.98, 12.034], [7.762, 6.818, 9.873], [4.055, 1.341, 12.944], [10.302, 5.289, 11.195], [0.293, 1.253, 11.731], [10.301, 8.201, 12.023], [5.693, 9.331, 11.877], [1.106, 8.886, 6.165], [5.582, 6.154, 10.863], [4.436, 5.568, 5.767], [0.708, 10.421, 5.705], [0.719, 2.903, 9.783], [4.964, 9.688, 5.765], [10.241, 6.297, 6.56], [1.336, 2.779, 5.662], [7.538, 1.04, 13.094], [4.412, 5.162, 11.208], [8.256, 0.755, 11.667], [3.888, 2.413, 11.804], [9.626, 0.433, 10.918], [3.35, 6.151, 12.012], [9.397, 4.855, 9.957], [2.011, 4.146, 6.295], [9.934, 9.333, 10.923], [1.316, 8.785, 7.792], [4.153, 4.334, 8.246], [2.367, 2.944, 11.812], [5.995, 3.208, 6.238], [0.04, 7.7, 5.782], [4.352, 5.691, 7.388], [1.26, 5.696, 10.628], [9.732, 6.703, 11.765], [7.597, 3.036, 6.132], [9.241, 5.176, 5.893], [3.038, 10.189, 9.397], [0.844, 2.743, 11.383], [7.044, 6.67, 11.329], [9.753, 3.099, 7.604], [6.875, 8.199, 11.89], [5.626, 4.54, 5.373], [3.855, 8.33, 7.687], [4.02, 8.399, 6.057], [4.667, 7.1, 5.321], [5.421, 1.825, 5.633], [1.115, 1.322, 7.813], [5.506, 10.012, 10.407], [2.792, 3.655, 7.648], [5.012, 0.698, 7.983], [2.661, 8.774, 8.709], [3.067, 4.83, 5.253], [4.748, 3.84, 12.114], [8.626, 5.834, 8.948], [9.177, -0.397, 18.511], [5.62, 4.895, 18.524], [2.114, 1.27, 22.238], [0.894, 1.791, 17.524], [3.786, 8.615, 18.128], [5.341, 1.261, 15.544], [7.363, 7.667, 21.811], [2.112, 5.081, 20.716], [0.363, 7.668, 21.813], [0.364, 2.417, 21.813], [7.364, 6.194, 20.423], [8.899, 2.611, 17.349], [0.362, 8.919, 20.228], [0.402, 7.227, 16.559], [0.364, 0.946, 20.423], [5.614, 6.522, 22.237], [0.364, 3.669, 20.23], [5.549, 6.211, 16.662], [9.111, 8.961, 22.184], [2.436, 1.165, 15.399], [2.136, 4.579, 18.549], [0.703, 4.546, 16.416], [9.112, 1.27, 22.237], [6.907, 4.64, 16.218], [3.864, 7.667, 21.814], [7.362, 0.944, 20.423], [7.325, 9.16, 15.008], [5.612, 5.081, 20.715], [9.009, 7.542, 18.49], [2.201, -0.422, 18.582], [3.808, 7.371, 16.379], [5.592, 7.571, 18.278], [2.113, 6.52, 22.239], [5.267, 8.928, 14.805], [5.612, -0.168, 20.712], [9.113, 6.52, 22.238], [5.504, -0.35, 18.592], [9.08, 4.818, 18.606], [3.861, 3.667, 20.232], [7.44, 8.619, 18.09], [7.362, 8.918, 20.227], [4.006, 0.048, 14.456], [3.861, 8.917, 20.23], [9.147, 8.999, 15.938], [2.11, 8.962, 22.187], [2.112, -0.168, 20.714], [0.363, 6.195, 20.424], [9.113, -0.168, 20.712], [5.613, 1.271, 22.238], [5.612, 3.713, 22.189], [2.115, 7.426, 18.322], [5.918, 2.328, 17.953], [7.363, 2.416, 21.813], [3.863, 0.945, 20.424], [1.986, 6.709, 14.678], [3.863, 6.193, 20.427], [7.361, 3.668, 20.23], [2.11, 3.712, 22.19], [3.824, 7.498, 14.161], [9.113, 5.081, 20.714], [7.446, 3.811, 17.978], [3.597, 1.748, 17.686], [3.851, 4.796, 16.561], [0.155, 3.671, 18.009], [3.977, 3.655, 18.15], [9.112, 3.71, 22.186], [0.864, -0.622, 16.496], [0.682, 8.404, 15.004], [5.613, 8.962, 22.186], [2.056, 6.004, 16.702], [0.179, 8.5, 18.161], [3.863, 2.416, 21.814], [7.029, -0.234, 16.693], [9.348, 0.622, 16.55], [5.2, 6.086, 14.51], [2.131, 0.72, 16.998], [7.059, 7.55, 16.231], [5.306, 0.856, 17.205], [7.062, 2.524, 13.263], [6.594, 4.456, 13.951], [8.34, 0.48, 14.393], [7.505, 5.653, 12.466], [9.855, 8.624, 13.492], [3.879, -0.405, 16.673]]}, "run_times": ["melt and quench of 2 cells with the learned potential PET-MAD, 64 runs (156 atoms): 1,928 to 7,287 s each on 4 vCPUs (AMD EPYC, Intel Xeon).", "r²SCAN relaxation, 128 runs (156 atoms): 80 to 894 s each on 16 vCPUs (AMD EPYC, Intel Xeon).", "HSE06 single point, 4 runs (156 atoms): 507 to 569 s each on 16 vCPUs (AMD EPYC)."]}